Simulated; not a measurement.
{"formula": "CaSc2Mg3", "space_group": "P4/mmm", "property": "magnetic moments under pressure", "method": {"name": "r²SCAN, from cells of slightly less and more volume with the shape and atoms relaxed, at 0 K", "program": "dft", "known_error": "In our tests of r²SCAN on three strongly magnetic metals, the net moment's fall with pressure was within 12% of the measured one in two of them, but three times too small in YFe₂, and in 29 crystals whose d ln m/d ln V was 1 or more, another meta-GGA found no magnetic order in half, and typically differed by a factor of two in the rest."}, "caution": "The crystal's structure or ground state is in some doubt; see the notes after the results.", "structure": {"cell": {"a": 3.671, "c": 11.448}, "sites": [["Ca", "1a", 0, 0, 0], ["Sc", "2g", 0, 0, 0.3475], ["Mg", "1d", 0.5, 0.5, 0.5], ["Mg", "2h", 0.5, 0.5, 0.1941]], "relaxed_in": "r²SCAN", "starting_structure": "a calculated one from the Alexandria database"}, "values": {"log_moment_slope_with_log_volume": 0.41, "hydrostatic_bulk_modulus_GPa": 40.5}, "ground_state": {"method": "r²SCAN", "program": "dft", "energy_above_hull_meV_per_atom": 40, "magnetic_order": "antiferromagnetic"}, "notes_on_the_results": {"notes": ["With 2% less and more volume (steps of 0.02 in ln V), and the shape and atoms relaxed, in the same magnetic order, the pressure changes by +0.84 and −0.78 GPa, which is a bulk modulus of 40.5 GPa. Each 1% of volume changes a by 0.31% and c by 0.38%.", "The integral of the spin density's size, which is 0.14 μB per atom, changes by −0.78% when squeezed and by +0.87% when stretched, so d ln m/d ln V is 0.41.", "The remaining notes are on the crystal's structure and ground state.", "Only some starts reach its moments, and DFT often gives such a metal moments that the real one lacks, so this one's may not be real."]}, "run_times": {"this_property": ["r²SCAN relaxation in a fixed cell, 5 runs (12 atoms, 392 k-points, spin-polarised): from 21 s (1 step) to 46 s (3 steps) on 16 vCPUs (Intel Xeon), summing to 2.9 min."]}}